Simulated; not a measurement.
{"material": "amorphous Sn₁₃Se₈₇", "family": "infrared chalcogenide glasses", "design": {"base": "Se", "second": "Sn", "second_percent": 13, "third": null, "third_percent": 0, "fourth": null, "fourth_percent": 0}, "nominal_atomic_percent": {"Se": 87.0, "Sn": 13.0}, "method": "A learned potential (a NEP) cooled 6 melts of about 100 atoms (starting temperature 1200 K) at 0.7 K/ps, under 0.3 GPa, and another, PET-MAD, annealed them. r²SCAN+rVV10 then relaxed each glass's atoms and volume at 0 K. The melts were cooled under a load, which was chosen to bring six trial glasses near their measured densities. So fast a quench leaves more disorder than a real glass has, and the composition may really crystallise or unmix. The cells were relaxed in r²SCAN+rVV10 at one k-point, without spin, first by VASP and then more tightly by our DFT code, which moved a cell's atoms by up to 1.35 Å. The density, the neighbours, the spectrum and HSE06's levels are our DFT code's, of the cells as it left them. The moduli, the formation energy and any dielectric constant are VASP's, of the cells as VASP had left them. A cell counts as relaxed if no force is over 0.15 eV/Å. A learned potential proposes how the ions follow a strain or a field, and directions in which it slides are pinned. That can leave one cell's modulus a fifth too high. The moduli are Voigt's averages, an upper bound. Neighbours are counted within 0.4 Å of the sum of their covalent radii but not across four-membered rings, and their means are over the atoms. The mean bond length averages each kind of bond's median. The formation energy is from the elements' crystals and molecules, whose runs had their own cutoff and k-meshes, with no correction. The electrons' responses are plain r²SCAN's. The spectrum is our DFT code's, of independent electrons on a 2×2×2 mesh, with the empty bands raised by HSE06's shift. Tauc's line is fitted where α is 100,000 to 400,000 per cm. The index is at 1550 nm, from that spectrum alone. The index leaves out the defects' absorption, below the Tauc gap or under 0.25 eV in r²SCAN. From that cut up to the foot of the range of Tauc's fit, or to 0.2 eV above the cut if that is higher, ε₂ is capped by a curve of Tauc's form, (1 − cut/E)², which is scaled to meet the spectrum there, so that ε₂ falls to zero with no step. That shape is a choice. The index's standard error holds the cut and the cap still. A nearly gapless cell's index can be a fifth from the others'. In plain r²SCAN the mean gap of the cells is 0.92 eV at Γ, but 0.82 eV on the spectrum's mesh, so a gap at Γ can overstate a cell's band gap.", "check_against_measurements": {"summary": "Against measurements on chalcogenide films and glasses, this method's mean error, and its root-mean-square error in a change, were: density 3% low and 4% (32 cases, and 1 with no value); Young's modulus 14% low and 20% (32 cases); index 7% high and 11% (18 cases); dielectric constant κ 4% high and 24% (8 cases, and 2 with no value); Tauc gap 22% low and 29% (27 cases). Over amorphous materials of all sorts, they were 1% high and 2% for 50 bond lengths, and 1% high and 13% for 53 coordination numbers. Between like materials the Tauc gap did no better than predicting no change. There were too few cases to judge dielectric constant κ. No formation energy or thermal conductivity was compared. The check didn't have the cap on the spectrum, or our DFT code's relaxation, spectra and levels, so the errors with those are untested.", "properties": {"density": {"bar": "met", "least_change_taken_as_resolved": "10%"}, "Young's modulus": {"bar": "missed, with an error in a change of 20%, against a bar of 13% and 44% for predicting no change", "least_change_taken_as_resolved": "22%"}, "refractive index": {"bar": "missed, with an error in a change of 11%, against a bar of 3.5% and 22% for predicting no change", "least_change_taken_as_resolved": "13%"}, "mean bond length": {"bar": "missed, with an error in a change of 2.7% among films, against a bar of 2% and 22% for predicting no change", "least_change_taken_as_resolved": "4%"}, "mean coordination number": {"bar": "missed, with an error in a change of 13% (15% among films), against a bar of 10% and 69% for predicting no change", "least_change_taken_as_resolved": "17%"}}, "failed": {"Tauc gap, between like materials": "an error in a change of 29%, against a bar of 9% and 24% for predicting no change"}}, "density_g_per_cm3": {"mean": 4.482, "standard_error": 0.024, "cells": 6}, "youngs_modulus_gpa": null, "refractive_index": {"mean": 2.712, "standard_error": 0.02, "cells": 6}, "static_dielectric_constant": {"mean": 9.379, "standard_error": 0.188, "cells": 3}, "tauc_gap_ev": {"mean": 1.396, "standard_error": 0.048, "cells": 6}, "mean_coordination": {"mean": 2.28, "standard_error": 0.009, "cells": 6}, "mean_bond_length_angstrom": {"mean": 2.461, "standard_error": 0.001, "cells": 6}, "formation_energy_ev_per_atom": {"mean": -0.053, "standard_error": 0.002, "cells": 6}, "reuss_lower_bound_on_youngs_modulus_gpa": null, "neighbours": {"Se": {"Se": {"number": 1.402, "median_distance_angstrom": 2.357}, "Sn": {"number": 0.609, "median_distance_angstrom": 2.581}}, "Sn": {"Se": {"number": 4.077, "median_distance_angstrom": 2.581}}}, "spectrum": {"note": "Near and below the gap it includes the defect states that so fast a quench leaves. There one cell's transition can dominate, and so coarse a mesh can exaggerate it.", "photon_energy_ev": [0.4, 0.9, 1.4, 1.9, 2.4, 2.9, 3.4, 3.9, 4.4], "epsilon_2": [0.0, 0.002, 0.21, 1.804, 4.752, 6.943, 7.58, 7.448, 6.919]}, "each_cells_hse06_gap_between_levels_at_gamma_ev": [1.197, 1.798, 1.609, 1.398, 0.981, 1.387], "hse06_shift_of_the_spectrum_ev": 0.537, "each_cells_refractive_index": [2.736, 2.656, 2.679, 2.674, 2.78, 2.747], "notes_on_the_results": {"why_null": "Values of youngs_modulus_gpa and reuss_lower_bound_on_youngs_modulus_gpa that aren't known to be sound are left out.", "remarks": ["Cell 1 gave no response to a field. As VASP had left it, its gap in r²SCAN is under 0.25 eV, which is too narrow for a finite field.", "HSE06's highest filled and lowest empty levels at Γ may be a defect's.", "HSE06's shift is how much further apart it puts the six levels on each side of the gap, on average, than r²SCAN does.", "Tauc's line is fitted to the cells' mean r²SCAN spectrum of independent electrons, raised by HSE06's shift, where α is 100,000 to 400,000 cm⁻¹.", "The cells that have a spectrum have a mean density of 4.482 g/cm³.", "The index depends on the place and the shape of its cut. With a linear ramp from 0.2 eV below the cut to 0.2 eV above it, in place of the cap, it would be 2.719."]}, "run_times": ["melt and quench on a learned NEP in LAMMPS, and an anneal on PET-MAD-S 1.6, 6 runs (100 atoms): 993 to 1,337 s each on 4 vCPUs (AMD EPYC, Intel Xeon).", "r²SCAN+rVV10 relaxation in our DFT code, 6 runs (100 atoms): 81 to 218 s each on 8 vCPUs (AMD EPYC, Intel Xeon).", "r²SCAN optical spectrum and HSE06 levels in our DFT code, 6 runs (100 atoms): 106 to 261 s each on 16 vCPUs (AMD EPYC)."]}